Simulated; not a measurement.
{"formula": "CsYTe2", "space_group": "R-3m", "property": "spin–orbit splittings at the band edges", "method": {"name": "r²SCAN with spin–orbit coupling", "program": "dft", "known_error": "In our tests on 11 semiconductors with no atom heavier than tellurium, r²SCAN's split-off energies were typically 5% under the measured ones (in Carrier and Wei, arXiv:cond-mat/0403409), while its gaps are usually too narrow, and its spin splittings have had only one test against measurement (Sakano et al., arXiv:1205.3005)."}, "notes": ["The bands, and so the gap, were made self-consistent with spin–orbit coupling, with no atom moved.", "The crystal has an inversion, which with time reversal keeps every level twofold, so no band's spins are split.", "Coordinates of k are in the reciprocal axes of the conventional cell.", "The remaining notes are on the crystal's structure and ground state.", "The gap in r²SCAN+rVV10 is typically 20 to 30% too narrow, by our tests.", "With spin–orbit coupling a gap in r²SCAN+rVV10 is usually too narrow, so it needn't be nearer the real one than the gap without."], "caution": "Some of these results are doubtful; see the notes after them.", "structure": {"cell": {"a": 4.504, "c": 26.566}, "sites": [["Cs", "3a", 0, 0, 0], ["Y", "3b", 0, 0, 0.5], ["Te", "6c", 0, 0, 0.2305]], "relaxed_in": "r²SCAN+rVV10", "starting_structure": "a calculated one from the Alexandria database"}, "values": {"r²SCAN_gap_without_the_coupling_eV": 1.6, "r²SCAN_gap_with_the_coupling_eV": 1.32, "valence_top_at": "Γ", "conduction_bottom_at": "zone-boundary point k = (0, 0.5, 1)", "valence_spin_splitting_meV": 0, "valence_spin_splitting_coefficient_α_eV_Å": 0, "conduction_spin_splitting_meV": 0, "conduction_spin_splitting_coefficient_α_eV_Å": 0}, "ground_state": {"method": "r²SCAN+rVV10", "program": "dft", "energy_above_hull_meV_per_atom": 0, "magnetic_order": "none"}, "notes_on_the_results": {"notes": ["Without the coupling, the valence edge at Γ has three levels within 337 meV. With it, the second pair of levels there lies 210 meV lower than the first, and the third 1.02 eV lower. The closest fit to one threefold level has a split-off energy of 867 meV. That doesn't count as a value, since levels so far apart may be unrelated, and fit by chance.", "Without the coupling, the conduction edge isn't a threefold level that lies clear of the other bands, so it gets no split-off energy."]}, "run_times": {"this_property": ["r²SCAN single point, 2 runs (4 atoms): 5 s (64 k-points) and 7 s (256 k-points) on 4 vCPUs (Intel Xeon).", "r²SCAN single point with band energies, 2 runs (4 atoms, 64 k-points): 6 s (bands at 14 k-points) and 7 s (bands at 48 k-points) on 4 vCPUs (Intel Xeon).", "r²SCAN+SOC single point with band energies (4 atoms, 64 k-points, with a search for the band edges over many further k-points): 21 s on 16 vCPUs (Intel Xeon).", "Together these used 7.3 vCPU-minutes."]}}